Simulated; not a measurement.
{"formula": "Tl6I3ClF2", "space_group": "C2/m", "property": "Bader charges", "method": {"name": "r²SCAN+rVV10, with Bader's analysis of the density", "program": "our DFT code", "known_error": "In our tests on over 100 crystals, our DFT code's and VASP's mean charges of an element differed by 0.01 e in the median, and by about 0.3 e at most, in perchlorates, where our DFT code's match a calculation with all the electrons."}, "notes": ["A Bader charge is not an oxidation state: in a salt it's usually smaller, and in an alloy it also counts how the atoms share the space.", "Our own script averages the atoms' charges, and gives any maximum of the density on a bond between two like atoms of a non-metal or metalloid to those atoms.", "The values leave out spin–orbit coupling.", "The remaining notes are on the crystal's structure and ground state.", "Without spin–orbit coupling, the gap in r²SCAN+rVV10 of a halide of Tl or Pb is typically about 10% too narrow.", "With spin–orbit coupling a gap in r²SCAN+rVV10 is usually too narrow, so it needn't be nearer the real one than the gap without."], "caution": "The crystal's structure or ground state is in some doubt; see the notes after the results.", "values": {"mean_charges_e": {"Tl": 0.68, "I": -0.56, "Cl": -0.72, "F": -0.83}, "mean_basin_volumes_Å3": {"Tl": 29.9, "I": 45.9, "Cl": 29.4, "F": 16.1}}, "structure": {"cell": {"a": 7.791, "b": 13.552, "c": 7.643, "beta": 110.1}, "sites": [["Tl", "4i", 0.1997, 0, 0.681], ["Tl", "8j", 0.2552, 0.1813, 0.3095], ["I", "2a", 0, 0, 0], ["I", "4g", 0, 0.3461, 0], ["Cl", "2d", 0, 0.5, 0.5], ["F", "4h", 0, 0.174, 0.5]], "relaxed_in": "r²SCAN+rVV10", "starting_structure": "a calculated one from the Alexandria database"}, "ground_state": {"method": "r²SCAN+rVV10", "program": "our DFT code", "energy_above_hull_meV_per_atom": 66, "magnetic_order": "none"}, "notes_on_the_results": {"notes": ["The remaining notes are on the crystal's structure and ground state.", "The crystal's relaxation moved far from the starting structure."]}, "run_times": {"this_property": ["Our DFT code, r²SCAN+rVV10 single point with Bader charges (12 atoms, 5×5×5 k-mesh): 15 s on 16 vCPUs (Intel Xeon)."]}}